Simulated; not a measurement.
{"material": "amorphous Sb₁₆Te₄₄Se₄₀", "family": "selector and phase-change alloys", "design": {"base": "Te", "second": "Sb", "second_percent": 16, "third": "Se", "third_percent": 40, "fourth": null, "fourth_percent": 0}, "nominal_atomic_percent": {"Sb": 16.0, "Se": 40.0, "Te": 44.0}, "method": "One cell of this glass. A learned potential (a NEP) made a melt of about 100 atoms at 1400 K. The DFT code then cooled it on r²SCAN+rVV10's own forces, from 1200 to 300 K at 14 K/ps under 0.3 GPa, at Γ, with large-core PAW datasets, a cutoff of 300 eV, a smearing of 0.15 eV, steps of 10 fs and a loose convergence of the electrons. It then relaxed the atoms and the volume at 0 K, with its usual datasets. One cell's values scatter about the glass's. The load was chosen to bring six trial glasses near their measured densities when a learned potential cooled them. So fast a quench leaves more disorder than a real glass has, and the composition may really crystallise or unmix. The DFT code calculated the cells in r²SCAN+rVV10 at Γ, without spin. A cell counts as relaxed if no force is over 0.15 eV/Å. A learned potential proposes how the ions follow a strain or a field, and directions in which it slides are pinned. That can leave one cell's modulus a fifth too high. The moduli are Voigt's averages, an upper bound. Neighbours are counted within 0.4 Å of the sum of their covalent radii but not across four-membered rings, and their means are over the atoms. The mean bond length averages each kind of bond's median. The formation energy is from the elements' crystals, in the same build and at the same cutoff but on their own k-meshes, with no correction. The electrons' responses are plain r²SCAN's. ε∞ and the Born charges are by perturbation theory, on a shifted 2×2×2 mesh. The spectrum is the DFT code's, of independent electrons on a 2×2×2 mesh, with the empty bands raised by HSE06's shift. Tauc's line is fitted where α is 100,000 to 400,000 per cm. The index is at 1550 nm, from that spectrum alone. The index leaves out the defects' absorption, below the Tauc gap or under 0.25 eV in r²SCAN. From that cut up to the foot of the range of Tauc's fit, or to 0.2 eV above the cut if that is higher, ε₂ is capped by a curve of Tauc's form, (1 − cut/E)², which is scaled to meet the spectrum there, so that ε₂ falls to zero with no step. That shape is a choice. The cut, and the share of ε₂ that the cap keeps, are the whole glass's. A nearly gapless cell's index can be a fifth from the others'. In plain r²SCAN this cell's gap is 0.80 eV at Γ, but 0.64 eV on the spectrum's mesh, so a gap at Γ overstates its band gap.", "check_against_measurements": "None of these values has been checked against measurements.", "atoms_in_the_cell": {"Sb": 16, "Se": 40, "Te": 44}, "density_g_per_cm3": 5.366, "youngs_modulus_gpa": null, "mean_coordination": 2.36, "mean_bond_length_angstrom": 2.675, "formation_energy_ev_per_atom": -0.001, "static_dielectric_constant": 35.913, "refractive_index": 3.809, "tauc_gap_ev": 0.994, "bulk_modulus_gpa": null, "shear_modulus_gpa": null, "electronic_dielectric_constant": 13.889, "hse06_gap_between_levels_at_gamma_ev": 1.141, "failures": [], "structure_relaxed_by_dft": {"cubic_cell_side_angstrom": 14.914, "positions_angstrom": {"Sb": [[14.666, 6.147, 1.131], [4.487, 0.149, 0.644], [8.884, 13.731, 9.72], [10.143, 10.956, 5.909], [2.664, 11.835, 0.884], [3.249, 4.932, 1.806], [13.839, 4.433, 4.261], [8.717, 7.115, 2.482], [11.386, 1.122, 4.204], [1.09, 0.376, 12.329], [12.796, 13.074, 12.103], [5.314, 8.951, 2.071], [10.812, 5.953, 6.542], [11.706, 7.374, 14.652], [6.552, 2.229, 7.376], [6.943, 4.358, 4.405]], "Se": [[3.229, 1.609, 8.923], [6.213, 6.482, 1.92], [9.272, 9.001, 7.48], [5.14, 4.176, 6.578], [1.969, 14.381, 0.519], [13.453, 1.269, 12.275], [8.767, 14.349, 7.156], [7.19, 0.455, 10.828], [8.518, 2.837, 5.818], [14.705, 11.041, 6.017], [7.665, 8.54, 13.547], [12.166, 5.241, 1.153], [3.245, 6.271, 13.126], [7.263, 11.684, 9.572], [4.027, 11.336, 10.88], [8.921, 4.132, 2.373], [2.45, 5.693, 4.175], [0.698, 11.185, 2.458], [8.455, 10.722, 12.913], [1.076, 3.964, 0.689], [7.571, 3.651, 9.537], [3.733, 1.881, 13.674], [4.426, 9.411, 6.723], [7.973, 0.303, 3.439], [11.252, 4.356, 4.545], [11.564, 1.113, 6.796], [3.974, 2.6, 2.987], [3.395, 14.173, 8.875], [8.223, 6.64, 5.03], [10.189, 0.4, 13.378], [10.472, 10.997, 14.026], [5.142, 13.021, 14.048], [5.58, 2.88, 12.603], [7.863, 9.713, 2.239], [4.377, 12.365, 2.7], [10.266, 6.273, 12.758], [14.121, 7.173, 13.692], [13.705, 1.941, 3.214], [2.478, 7.914, 1.197], [0.375, 12.982, 11.377]], "Te": [[3.292, 4.92, 9.462], [11.86, 4.439, 12.067], [7.422, 11.171, 4.627], [10.791, 9.299, 3.72], [1.907, 4.338, 11.796], [2.786, 12.622, 5.096], [5.297, 9.141, 14.164], [3.121, 7.639, 10.92], [7.49, 3.009, 0.58], [12.891, 10.081, 7.504], [5.861, 7.559, 7.791], [7.967, 13.181, 1.837], [12.355, 3.987, 8.25], [1.161, 14.766, 4.301], [13.522, 8.651, 3.641], [0.882, 1.953, 9.947], [13.659, 13.268, 0.086], [13.308, 5.841, 10.111], [2.077, 10.183, 12.18], [2.665, 2.0, 5.135], [14.293, 10.528, 0.247], [12.245, 12.65, 8.819], [1.24, 12.489, 7.701], [2.239, 8.999, 8.062], [7.718, 14.224, 14.106], [14.701, 3.404, 6.778], [13.737, 14.418, 7.346], [4.067, 13.822, 11.521], [12.491, 10.215, 12.308], [9.173, 2.073, 11.231], [5.9, 8.219, 10.424], [13.708, 7.254, 6.026], [9.167, 9.96, 9.857], [13.416, 1.744, 14.854], [8.704, 5.77, 8.755], [14.9, 9.516, 10.492], [11.116, 13.274, 1.495], [6.518, 13.158, 6.656], [5.991, 4.943, 14.085], [10.71, 2.497, 14.813], [1.474, 6.353, 7.618], [1.838, 8.184, 3.625], [12.163, 13.314, 4.048], [5.763, 0.156, 4.703]]}}, "notes_on_the_results": {"why_null": "Values of youngs_modulus_gpa, bulk_modulus_gpa and shear_modulus_gpa that aren't known to be sound are left out."}, "run_times": ["melt and quench on a learned NEP in LAMMPS, and an anneal on PET-MAD-S 1.6, of which only 4 hot melts are used here, 6 runs (100 atoms): 721 to 1,204 s each on 4 vCPUs (AMD EPYC, Intel Xeon).", "r²SCAN+rVV10 dynamics in the DFT code, for one of a quench's four stages, 16 runs (100 atoms): 164 to 312 s each on one H100.", "r²SCAN+rVV10 relaxation, 4 runs (100 atoms): 186 to 720 s each on 8 vCPUs (AMD EPYC, Intel Xeon).", "r²SCAN optical spectrum and HSE06 levels in the DFT code, 4 runs (100 atoms): 125 to 385 s each on 16 vCPUs (AMD EPYC, Intel Xeon).", "r²SCAN+rVV10 elastic constants in the DFT code, with the ions' moves proposed by the learned potential PET-MAD-S 1.6, 4 runs (100 atoms): 268 to 476 s each on 16 vCPUs (AMD EPYC, Intel Xeon).", "r²SCAN response to a field in the DFT code, 3 runs (100 atoms): 23 to 24 s each on one H100.", "r²SCAN+rVV10 force constants in the DFT code, along moves proposed by the learned potential PET-MAD-S 1.6, 2 runs (100 atoms): 150 to 173 s each on 16 vCPUs (AMD EPYC).", "r²SCAN+rVV10 force constants in the DFT code, with no result: 132 s on 16 vCPUs (AMD EPYC)."]}